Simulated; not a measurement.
{"material": "amorphous In₅₃Sn₃₂Al₁₅ oxide", "family": "amorphous oxide semiconductors", "design": {"base": "In", "second": "Sn", "second_percent": 32, "third": "Al", "third_percent": 15, "fourth": null, "fourth_percent": 0}, "nominal_atomic_percent": {"Al": 5.64, "In": 19.92, "O": 62.41, "Sn": 12.03}, "method": "One cell of this glass, which learned potentials quenched from the melt and DFT then relaxed. One cell's values scatter about the glass's. Springs kept the hot anions from pairing. So fast a quench leaves more disorder than a real glass has, and the composition may really crystallise or unmix. VASP then calculated the cells in r²SCAN+rVV10 at one k-point, without spin. A cell counts as relaxed if no force is over 0.15 eV/Å. A learned potential proposes how the ions follow a strain or a field, and directions in which it slides are pinned. That can leave one cell's modulus a fifth too high. The moduli are Voigt's averages, an upper bound. Neighbours are counted within 1.32 times the cation's usual distance to its three nearest anions, and their means are over the cations. The mean bond length averages each kind of bond's median. The formation energy is from the elements' crystals and molecules, whose runs had their own cutoff and k-meshes, with no correction. The electrons' responses are plain r²SCAN's. ε∞ is from our DFT code, by perturbation theory on a 3×3×3 mesh, with the cells as VASP had relaxed them. The ions' part of κ is VASP's, with Born charges from a finite field at one k-point. The spectrum is VASP's, of independent electrons on a 3×3×3 mesh, with the empty bands raised by HSE06's shift. Tauc's line is fitted where α is 30,000 to 200,000 per cm, and no gap is given where it ends well below the cells' lowest transitions. The index is at 633 nm, from our DFT code's ε∞, with that spectrum's dispersion.", "check_against_measurements": {"summary": "Against measurements on dense films and bulk glasses of oxides and oxynitrides, this method's mean error, and its root-mean-square error in a change, were: density 1% low and 5% (45 cases); Young's modulus 18% low and 21% (29 cases); index 1% high and 3% (34 cases); dielectric constant κ 3% low and 37% (76 cases); Tauc gap 13% low and 23% (31 cases, and 1 with no value). Over amorphous materials of all sorts, they were 1% high and 2% for 50 bond lengths, and 1% high and 13% for 53 coordination numbers. No formation energy or thermal conductivity was compared. Those cases had ε∞ from VASP's finite field at one k-point, so the index and κ with our DFT code's ε∞ haven't been compared with measurements.", "properties": {"density": {"bar": "met", "least_change_taken_as_resolved": "12%"}, "Young's modulus": {"bar": "missed, with an error in a change of 21% (23% among films), against a bar of 11% and 64% for predicting no change", "least_change_taken_as_resolved": "26%"}, "refractive index": {"bar": "missed, with an error in a change of 4.1% among films, against a bar of 3.5% and 19% for predicting no change", "least_change_taken_as_resolved": "7%"}, "dielectric constant κ": {"bar": "missed, with an error in a change of 37% (45% among films), against a bar of 15% and 90% for predicting no change", "least_change_taken_as_resolved": "57%"}, "mean bond length": {"bar": "missed, with an error in a change of 2.7% among films, against a bar of 2% and 22% for predicting no change", "least_change_taken_as_resolved": "4%"}, "mean coordination number": {"bar": "missed, with an error in a change of 13% (15% among films), against a bar of 10% and 69% for predicting no change", "least_change_taken_as_resolved": "17%"}}}, "atoms_in_the_cell": {"Al": 5, "In": 19, "O": 60, "Sn": 12}, "density_g_per_cm3": 6.616, "youngs_modulus_gpa": 130.792, "mean_coordination": 5.917, "mean_bond_length_angstrom": 2.104, "formation_energy_ev_per_atom": -1.982, "static_dielectric_constant": 17.105, "refractive_index": 2.124, "bulk_modulus_gpa": 137.177, "shear_modulus_gpa": 48.763, "electronic_dielectric_constant": 4.283, "hse06_gap_between_levels_at_gamma_ev": 2.222, "failures": [], "structure_from_the_learned_potential": {"cubic_cell_side_angstrom": 10.583, "positions_angstrom": {"Al": [[9.826, 4.261, 8.009], [6.23, 8.184, 5.548], [7.999, 6.446, 10.1], [3.848, 7.511, 3.532], [7.155, 3.778, 0.942]], "In": [[3.702, 10.186, 6.834], [4.694, 3.022, 2.838], [4.35, 0.048, 3.604], [7.866, 1.674, 8.469], [8.711, 7.068, 7.244], [4.411, 5.442, 0.589], [6.251, 9.379, 8.822], [3.607, 8.798, 0.678], [2.463, 4.2, 8.484], [4.379, 1.816, 9.649], [9.673, 1.453, 3.057], [3.912, 7.114, 8.058], [4.197, 4.6, 5.834], [2.076, 2.068, 5.631], [1.219, 6.82, 5.987], [6.637, 5.522, 3.922], [10.035, 3.774, 0.424], [9.563, 6.359, 2.511], [10.218, 9.253, 0.884]], "O": [[5.28, 8.593, 4.059], [5.786, 9.694, 1.589], [4.047, 7.041, 1.832], [3.347, 0.258, 0.18], [1.538, 8.298, 0.415], [7.286, 6.79, 5.681], [7.301, 0.304, 6.918], [8.352, 1.568, 4.785], [0.162, 7.473, 8.549], [10.179, 5.606, 6.627], [0.62, 5.409, 1.452], [5.802, 3.609, 4.715], [3.091, 9.222, 2.713], [2.363, 8.477, 7.276], [0.696, 0.141, 2.044], [9.451, 7.3, 0.367], [2.471, 0.023, 4.959], [5.984, 4.53, 2.056], [0.376, 4.847, 9.362], [8.372, 5.353, 8.603], [4.878, 0.338, 8.391], [0.394, 2.771, 4.359], [0.556, 5.461, 4.178], [7.718, 7.89, 8.902], [1.985, 2.402, 9.92], [6.355, 2.787, 7.389], [1.847, 0.474, 7.519], [2.272, 7.732, 4.477], [8.448, 5.04, 0.807], [7.339, 0.269, 9.954], [0.593, 2.727, 1.802], [6.272, 5.821, 10.164], [4.417, 3.9, 9.456], [3.145, 1.579, 2.764], [7.532, 9.289, 4.829], [7.531, 7.059, 2.641], [7.136, 3.203, 9.841], [5.31, 5.647, 7.341], [0.801, 3.207, 7.372], [0.341, 10.429, 9.767], [10.399, 0.001, 4.463], [2.671, 5.713, 6.935], [5.462, 2.209, 0.871], [4.802, 0.833, 5.503], [2.805, 6.024, 9.716], [9.611, 2.678, 9.254], [8.829, 3.425, 6.747], [4.653, 6.148, 4.42], [6.087, 1.245, 3.254], [8.269, 2.407, 1.589], [8.451, 10.234, 2.028], [8.602, 4.76, 3.702], [10.425, 8.255, 2.845], [5.228, 8.585, 6.912], [3.171, 4.085, 1.673], [9.833, 0.431, 7.545], [10.023, 8.61, 6.369], [4.68, 8.227, 9.616], [2.95, 3.658, 4.364], [3.431, 2.95, 6.999]], "Sn": [[1.623, 4.231, 2.943], [0.609, 1.594, 8.622], [0.884, 6.608, 10.251], [7.099, 8.926, 2.892], [2.038, 1.353, 1.15], [8.953, 10.403, 5.802], [6.493, 1.865, 5.553], [1.291, 9.403, 3.709], [6.871, 0.851, 1.267], [6.291, 4.478, 8.57], [9.761, 4.157, 5.179], [0.629, 9.335, 7.995]]}}, "structure_relaxed_by_dft": {"cubic_cell_side_angstrom": 10.567, "positions_angstrom": {"Al": [[9.806, 4.263, 8.004], [6.208, 8.153, 5.529], [7.988, 6.447, 10.098], [3.83, 7.49, 3.521], [7.139, 3.762, 0.949]], "In": [[3.7, 10.167, 6.832], [4.696, 3.011, 2.833], [4.319, 0.042, 3.618], [7.864, 1.68, 8.454], [8.691, 7.062, 7.235], [4.413, 5.44, 0.583], [6.248, 9.37, 8.81], [3.619, 8.8, 0.674], [2.451, 4.2, 8.484], [4.397, 1.835, 9.611], [9.656, 1.446, 3.047], [3.905, 7.103, 8.046], [4.19, 4.581, 5.837], [2.074, 2.061, 5.628], [1.213, 6.799, 5.982], [6.628, 5.503, 3.915], [10.011, 3.766, 0.427], [9.539, 6.343, 2.505], [10.194, 9.243, 0.877]], "O": [[5.262, 8.578, 4.04], [5.808, 9.628, 1.506], [4.024, 7.024, 1.826], [3.36, 0.282, 0.167], [1.54, 8.312, 0.393], [7.276, 6.764, 5.672], [7.284, 0.285, 6.919], [8.332, 1.573, 4.782], [0.15, 7.466, 8.544], [10.153, 5.594, 6.621], [0.626, 5.412, 1.455], [5.795, 3.59, 4.708], [3.078, 9.204, 2.702], [2.355, 8.46, 7.275], [0.699, 0.142, 2.032], [9.433, 7.294, 0.373], [2.45, 0.012, 4.955], [5.98, 4.528, 2.063], [0.372, 4.844, 9.35], [8.365, 5.356, 8.6], [4.879, 0.336, 8.378], [0.385, 2.742, 4.368], [0.565, 5.437, 4.186], [7.714, 7.891, 8.896], [1.968, 2.414, 9.901], [6.325, 2.782, 7.394], [1.848, 0.474, 7.506], [2.263, 7.706, 4.467], [8.434, 5.037, 0.819], [7.346, 0.276, 9.931], [0.6, 2.734, 1.809], [6.268, 5.829, 10.155], [4.418, 3.914, 9.445], [3.145, 1.574, 2.749], [7.515, 9.264, 4.822], [7.516, 7.05, 2.638], [7.151, 3.215, 9.821], [5.302, 5.647, 7.327], [0.785, 3.212, 7.344], [0.331, 10.428, 9.75], [10.37, 10.555, 4.446], [2.662, 5.694, 6.925], [5.488, 2.236, 0.864], [4.777, 0.853, 5.501], [2.802, 6.026, 9.703], [9.601, 2.678, 9.24], [8.792, 3.416, 6.757], [4.649, 6.141, 4.425], [6.078, 1.177, 3.226], [8.267, 2.401, 1.584], [8.448, 10.219, 2.027], [8.591, 4.744, 3.707], [10.409, 8.231, 2.832], [5.212, 8.569, 6.893], [3.175, 4.084, 1.669], [9.819, 0.445, 7.515], [10.009, 8.601, 6.356], [4.675, 8.219, 9.594], [2.95, 3.643, 4.357], [3.42, 2.937, 7.01]], "Sn": [[1.631, 4.233, 2.935], [0.608, 1.597, 8.598], [0.89, 6.602, 10.243], [7.081, 8.92, 2.88], [2.034, 1.355, 1.136], [8.932, 10.383, 5.789], [6.481, 1.858, 5.571], [1.277, 9.377, 3.697], [6.863, 0.836, 1.253], [6.293, 4.489, 8.557], [9.745, 4.13, 5.184], [0.628, 9.322, 7.985]]}}, "run_times": ["r²SCAN response to a field in our DFT code, 4 runs (96 to 101 atoms): 24 to 33 s each on one H100."]}